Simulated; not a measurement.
{"formula": "RbGeF5", "space_group": "P4/mmm", "property": "refractive index and optical absorption", "method": {"name": "r²SCAN by independent particles, moved to HSE06's gap, without excitons, local fields, phonons or spin–orbit coupling", "program": "dft", "known_error": "In our tests on 54 crystals with direct gaps over 1.2 eV, it missed the refractive index measured below the gap by 3% on average, while Abbe numbers were about a quarter too high, and absorption near the edge was often only half the measured."}, "notes": ["The onsets rest on HSE06's gap, which is too narrow in such halides, and leave out excitons, which lower a real edge and so take back part of that error. In our tests on five, that gap lay from 1.5 eV under the measured edge of absorption to 0.3 above it.", "The remaining notes are on the crystal's structure and ground state.", "The gap of a halide in r²SCAN is typically 25 to 35% too narrow, by our tests."], "caution": "The crystal's structure or ground state is in some doubt; see the notes after the results.", "values": {"refractive_index_at_long_wavelengths": 1.38, "electronic_permittivity": 1.92, "refractive_index_at_589_nm": 1.39, "birefringence_at_long_wavelengths": 0.001, "birefringence_at_589_nm": 0.001, "abbe_number": 100, "onset_of_direct_absorption_at_1_per_μm_eV": 8.46, "onset_above_band_gap_eV": 0.77, "onset_of_direct_absorption_at_10_per_μm_eV": 9.03, "direct_absorption_at_589_nm_per_μm": 0, "efficiency_of_an_ideal_solar_cell_0.5_μm_thick_by_direct_absorption_percent": 0.0}, "structure": {"cell": {"a": 5.553, "c": 3.81}, "sites": [["Rb", "1a", 0, 0, 0], ["Ge", "1d", 0.5, 0.5, 0.5], ["F", "1c", 0.5, 0.5, 0], ["F", "4k", 0.2753, 0.2753, 0.5]], "relaxed_in": "r²SCAN", "starting_structure": "a calculated one from the Alexandria database"}, "ground_state": {"method": "r²SCAN", "program": "dft", "energy_above_hull_meV_per_atom": 20, "magnetic_order": "none"}, "notes_on_the_results": {"notes": ["Every transition is moved up by 1.50 eV, which makes the least direct gap 7.70 eV, as in HSE06. That is also its band gap, to within 0.02 eV.", "The transition across r²SCAN's least direct gap, at Γ, is forbidden or nearly so: its Kane energy 2|p|²/m is under 0.01 eV. The first transition at that point whose mean Kane energy is 1 eV or more lies 0.75 eV higher.", "Direct absorption that is under 1 per μm, but can still matter in a thick piece, begins at the least direct gap of 7.70 eV.", "Some polarisation reaches 1 per μm at 8.45 eV, and at 8.75 eV all of them do, a spread of 0.30 eV. By axis, it is first reached at 8.45 eV across c and 8.75 eV along c.", "Up to 15 eV, the mean ε₂, smoothed by 0.1 eV, has peaks of 0.91 at 9.7 eV and 1.2 at 12.8 eV.", "The remaining notes are on the crystal's structure and ground state.", "The crystal lies 20 meV per atom above another structure of this formula, one built by analogy with a form of RbCrF₅, in space group Pmc2_1."]}, "run_times": {"this_property": ["HSE06 single point with band energies (7 atoms, 54 k-points, bands at 6 k-points): 8 s on 16 vCPUs (AMD EPYC).", "r²SCAN single point with independent-particle optics (7 atoms, 144 k-points, 36-point k-mesh for the optics, 56 bands, k·p interpolation between the k-points): 29 s on 4 vCPUs (AMD EPYC).", "r²SCAN single point with independent-particle optics (7 atoms, 144 k-points, 1 k-point for the optics, 17 empty bands): 6 s on 4 vCPUs (AMD EPYC).", "Together these used 4.5 vCPU-minutes."]}}